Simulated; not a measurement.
{"formula": "KCoTeO6", "space_group": "P312", "property": "relaxed structure and formation energy", "method": {"name": "r²SCAN+U (U = 2.3 eV on Co)", "program": "dft", "known_error": "On oxides and halides with a U in our tests, it missed measured formation enthalpies by 0.03 eV per atom and volumes by 1% on average. Its competing phases and elements may have used any of our builds. Put on one zero, their energies agreed within 0.13 meV per atom in nine of ten, but about one magnetic run in fifty ended in another state."}, "notes": ["A learned potential took the relaxation's first steps, and DFT finished it. No distortion of lower symmetry was looked for, except any that an order of spins or orbitals brings, so the crystal may be unstable against one.", "The values with spin–orbit coupling rest on a further run, with no atom moved and the spins started along c. All the others leave it out.", "The hull is built from a list of measured and predicted phases of these elements, in the same method. Most of those were relaxed by a learned potential and then loosely by DFT, which in a few left the potential's cell as it was.", "The energies of the metals with a U, and of O₂, F₂ and Cl₂, each have a shift that is fitted to measured formation enthalpies.", "The formation energy is relative to bcc K, Co's fitted energy, trigonal Te and O₂'s fitted energy.", "Our list of phases has no other structure of this formula, so none was compared.", "In our tests on oxides, the gap in r²SCAN with a U missed measured ones by 0.5 eV on average, and was about as often too wide as too narrow.", "r²SCAN+U can choose the wrong magnetic order, or give one to a crystal that really has none."], "caution": "Some of these results are doubtful; see the notes after them.", "values": {"formation_energy_eV_per_atom": -1.128, "energy_above_hull_meV_per_atom": 103, "band_gap_eV": 0.96, "gap_is_direct": true, "least_direct_gap_eV": 0.96, "density_g_per_cm3": 4.06, "volume_Å3_per_atom": 14.61, "magnetic_order": "ferromagnetic", "kind_of_order_is_decided_in_this_method": false, "net_moment_μB_per_formula_unit": 2.0, "formation_energy_with_spin_orbit_eV_per_atom": -1.121, "band_gap_with_spin_orbit_eV": 0.88, "dimensions_of_bonding": 3, "is_polar": false, "nearest_neighbours_Å": {"Co–O": 1.85, "Te–O": 1.93, "K–O": 2.74}, "neighbours": {"K": "6 O at 2.74 Å [KO₆ octahedron, angles 76 to 105°]", "Co": "6 O at 1.85 Å [CoO₆ octahedron, angles 82 to 100°]", "Te": "6 O at 1.93 Å [TeO₆ octahedron, angles 78 to 100°]", "O": "1 Co at 1.85 Å, 1 Te at 1.93 Å (Co–O–Te 100°) and 1 K at 2.74 Å"}, "lowest_mixture_of_other_formulas": [{"formula": "K2CoTe3O12", "space_group": "R-3m", "share_of_atoms": 0.5, "formation_energy_eV_per_atom": -1.314, "structure_is_by_analogy": true}, {"formula": "Co3O4", "space_group": "Fd-3m", "share_of_atoms": 0.194, "formation_energy_eV_per_atom": -1.309, "structure_is_from": "the Materials Project"}, {"formula": "K2TeO4", "space_group": "C2/c", "share_of_atoms": 0.194, "formation_energy_eV_per_atom": -1.643, "structure_is_from": "our own calculations"}, {"formula": "O2", "share_of_atoms": 0.111}], "energy_above_that_mixture_meV_per_atom": 103}, "structure": {"cell": {"a": 5.026, "c": 6.01}, "sites": [["K", "1a", 0, 0, 0], ["Co", "1d", "1/3", "2/3", 0.5], ["Te", "1f", "2/3", "1/3", 0.5], ["O", "6l", 0.0113, 0.3931, 0.3213]], "relaxed_in": "r²SCAN+U (U = 2.3 eV on Co)", "before_relaxation": {"source": "a calculated one from the Alexandria database", "space_group": "P312", "cell": {"a": 5.097, "c": 6.092}, "sites": [["K", "1a", 0, 0, 0], ["Co", "1d", "1/3", "2/3", 0.5], ["Te", "1f", "2/3", "1/3", 0.5], ["O", "6l", 0.0123, 0.3971, 0.3203]]}}, "notes_on_the_results": {"notes": ["Another state ties with parallel spins, which are shown by convention.", "Through its 6 O, Co shares edges with 3 Te. Through its 6 O, Te shares edges with 3 Co. That count leaves out K.", "The magnetic order is undecided, since the lowest states are too close to rank with confidence.", "The gap depends on the order: in r²SCAN+U and on the same k-points, another state, with opposed spins and no net moment, has a gap that is 0.07 eV wider.", "Occupations of the d shells' natural orbitals, out of 1 for each spin, with U = 2.3 eV on Co: Co, majority 1.00 × 2, 0.99, 0.66 × 2 and minority 0.99, 0.51 × 2, 0.33 × 2.", "The electrons with a U may settle in several states, and this is the lowest that a search found in this cell.", "The band gap is direct, at a point near k = (0.67, −0.33, 0.33). Both edges of the gap belong to the minority spin. Here k is in the reciprocal axes of the conventional cell."]}, "run_times": {"relaxation_and_ground_state": ["The learned potential PET-OMat, first guess at the structure, which DFT may not use (9 atoms): 12 s on 4 vCPUs (AMD EPYC).", "r²SCAN+U single point, 17 runs: from 7 s (9 atoms, 48 k-points, spin-polarised, light settings) to 49 s (36 atoms, 25 k-points, spin-polarised, light settings) on 4 vCPUs (Intel Xeon), summing to 6.3 min.", "r²SCAN+U single point, 5 runs (18 atoms, spin-polarised): from 10 s (147 k-points) to 18 s (90 k-points, light settings) on 16 vCPUs (Intel Xeon), summing to 66 s.", "r²SCAN+U search for the lowest filling of the orbitals, 3 runs (9 atoms, 3×3×3 k-mesh, spin-polarised, light settings): 11 s to 3.5 min each on 4 vCPUs (Intel Xeon), summing to 4.3 min.", "r²SCAN+U relaxation (9 atoms, 180 k-points, spin-polarised, 6 steps): 8 s on 16 vCPUs (AMD EPYC).", "r²SCAN+U single point with band energies (9 atoms, 294 k-points, bands at 140 k-points, spin-polarised): 21 s on 16 vCPUs (Intel Xeon).", "r²SCAN+U single point with band energies, 3 runs (9 atoms, spin-polarised): from 19 s (100 k-points, bands at 12 k-points) to 40 s (294 k-points, bands at 25 k-points) on 4 vCPUs (Intel Xeon), summing to 93 s.", "r²SCAN+U+SOC single point with band energies (9 atoms, 100 k-points, bands at 12 k-points): 39 s on 4 vCPUs (Intel Xeon).", "Together these used 78 vCPU-minutes."]}}